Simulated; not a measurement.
{"formula": "CaBi2O4", "space_group": "R-3m", "property": "spin–orbit splittings at the band edges", "method": {"name": "r²SCAN with spin–orbit coupling", "program": "dft", "known_error": "In our tests on 11 semiconductors with no atom heavier than tellurium, r²SCAN's split-off energies were typically 5% under the measured ones (in Carrier and Wei, arXiv:cond-mat/0403409), while its gaps are usually too narrow, and its spin splittings have had only one test against measurement (Sakano et al., arXiv:1205.3005)."}, "notes": ["The bands, and so the gap, were made self-consistent with spin–orbit coupling, with no atom moved.", "The crystal has an inversion, which with time reversal keeps every level twofold, so no band's spins are split.", "Coordinates of k are in the reciprocal axes of the conventional cell.", "The remaining notes are on the crystal's structure and ground state.", "Without spin–orbit coupling, a wide gap in r²SCAN+rVV10 of an oxide of Bi is typically within about 10% of the measured edge of absorption."], "structure": {"cell": {"a": 3.912, "c": 28.759}, "sites": [["Ca", "3a", 0, 0, 0], ["Bi", "6c", 0, 0, 0.2301], ["O", "6c", 0, 0, 0.0994], ["O", "6c", 0, 0, 0.2997]], "relaxed_in": "r²SCAN+rVV10", "starting_structure": "a calculated one from the Alexandria database"}, "values": {"r²SCAN_gap_without_the_coupling_eV": 2.61, "r²SCAN_gap_with_the_coupling_eV": 2.57, "valence_top_at": "near k = (0.31, 0.31, 1.42)", "conduction_bottom_at": "zone-boundary point k = (0.5, 0, 0.5)", "valence_spin_splitting_meV": 0, "valence_spin_splitting_coefficient_α_eV_Å": 0, "conduction_spin_splitting_meV": 0, "conduction_spin_splitting_coefficient_α_eV_Å": 0}, "ground_state": {"method": "r²SCAN+rVV10", "program": "dft", "energy_above_hull_meV_per_atom": 99, "magnetic_order": "none"}, "notes_on_the_results": {"notes": ["Without the coupling, neither edge is a threefold level that lies clear of the other bands, so no split-off energy is given.", "The remaining notes are on the crystal's structure and ground state.", "The crystal lies 99 meV per atom above another structure of this formula, one from the Materials Project in space group C2/c."]}, "run_times": {"this_property": ["r²SCAN single point, 2 runs (7 atoms): 5 s (100 k-points) and 7 s (432 k-points) on 4 vCPUs (AMD EPYC).", "r²SCAN single point with band energies, 3 runs (7 atoms, 100 k-points): from 6 s (bands at 24 k-points) to 8 s (bands at 62 k-points) on 4 vCPUs, summing to 20 s.", "r²SCAN+SOC single point with band energies (7 atoms, 100 k-points, with a search for the band edges over many further k-points): 9 s on 16 vCPUs (AMD EPYC).", "Together these used 4.5 vCPU-minutes."]}}